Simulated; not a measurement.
{"formula": "Ba2Ti3Se8", "space_group": "C2/m", "property": "phonon spectrum", "method": {"name": "harmonic phonons by finite displacements in r²SCAN+rVV10", "program": "Our DFT code for the forces and phonopy 4.13 for the interpolation, with our own scripts for the force constants and sums", "known_error": "In our tests of r²SCAN, 11 of 136 crystals with a measured structure had an imaginary mode, and in 7 crystals whose lowest mode was at 20i to 73i cm⁻¹, VASP's lay within 9 cm⁻¹ of it."}, "notes": ["The force constants are from frozen waves at 6 distinct wavevectors, on a superlattice that is at least 13 Å across.", "The LO–TO splitting is from Born charges and ε∞ found by perturbation theory in our DFT code with r²SCAN.", "The optical frequencies at Γ are without the shift of the longitudinal modes.", "The zone's boundary is listed only where a wave doubles the cell.", "The dispersion's lines are in the reciprocal axes of the conventional cell, and run from Γ up to the wave that doubles the primitive cell. A point with * is interpolated, which is least sure for the lowest branches, and can make a real mode imaginary. At ζ = 0 the longitudinal modes have their shift for that direction.", "A negative frequency is an imaginary one.", "Wavevectors q are in the reciprocal axes of the conventional cell."], "caution": "Some of these results are doubtful; see the notes after them.", "values": {"has_imaginary_modes": true, "most_imaginary_frequency_cm-1": -15, "most_imaginary_at": "q = (1, 0, 0)", "highest_frequency_cm-1": 312, "optical_frequencies_at_gamma_cm-1": [45, 49, 52, 55, 68, 70, 70, 77, 85, 87, 103, 103, 111, 113, 114, 119, 128, 128, 132, 139, 140, 148, 153, 156, 165, 166, 181, 186, 195, 210, 211, 217, 225, 264, 267, 292], "highest_longitudinal_frequency_at_gamma_cm-1": 312, "frequencies_at_zone_boundary_cm-1": {"q = (1, 0, 0)": [-15, 26, 28, 33, 59, 60, 62, 64, 68, 77, 82, 88, 98, 98, 100, 106, 107, 117, 123, 126, 129, 130, 139, 145, 148, 151, 159, 163, 167, 176, 187, 197, 207, 214, 216, 228, 272, 277, 312], "q = (1/2, 1/2, 1/2)": [-8, 30, 42, 44, 51, 58, 63, 69, 76, 86, 91, 91, 102, 107, 110, 111, 117, 121, 125, 126, 130, 134, 136, 142, 145, 151, 169, 174, 176, 188, 192, 194, 208, 222, 246, 247, 261, 275, 283], "q = (1/2, 1/2, 0)": [15, 32, 38, 40, 49, 55, 60, 68, 74, 75, 81, 89, 97, 99, 109, 116, 117, 119, 121, 129, 132, 136, 141, 142, 151, 160, 166, 171, 175, 176, 190, 210, 218, 235, 240, 246, 263, 269, 284], "q = (1, 0, 1/2)": [17, 32, 36, 40, 56, 58, 59, 61, 76, 78, 85, 90, 99, 101, 109, 110, 114, 117, 125, 126, 127, 127, 135, 139, 145, 151, 163, 168, 174, 177, 189, 191, 207, 208, 245, 264, 272, 286, 296], "q = (0, 0, 1/2)": [22, 42, 44, 48, 53, 54, 60, 66, 72, 76, 82, 95, 98, 101, 102, 113, 115, 117, 119, 121, 123, 127, 135, 144, 144, 151, 169, 173, 173, 179, 191, 192, 210, 217, 250, 260, 267, 275, 282]}, "dispersion_cm-1": {"(ζ, 0, 0)": {"ζ = 0": [0, 0, 0, 45, 49, 52, 55, 68, 70, 74, 77, 85, 87, 103, 103, 111, 113, 114, 120, 128, 128, 139, 140, 146, 153, 156, 163, 165, 166, 181, 186, 195, 210, 211, 217, 225, 266, 267, 312], "ζ = 1/2*": [8, 23, 28, 43, 45, 52, 61, 64, 69, 72, 82, 88, 89, 99, 103, 105, 115, 120, 121, 128, 128, 134, 139, 145, 152, 154, 158, 164, 167, 179, 187, 196, 208, 213, 215, 227, 268, 273, 312], "ζ = 1": [-15, 26, 28, 33, 59, 60, 62, 64, 68, 77, 82, 88, 98, 98, 100, 106, 107, 117, 123, 126, 129, 130, 139, 145, 148, 151, 159, 163, 167, 176, 187, 197, 207, 214, 216, 228, 272, 277, 312]}, "(0, ζ, 0)": {"ζ = 0": [0, 0, 0, 45, 49, 54, 55, 68, 70, 70, 77, 85, 103, 103, 108, 111, 114, 119, 128, 128, 132, 139, 139, 148, 153, 156, 165, 166, 167, 181, 195, 210, 211, 212, 217, 264, 267, 275, 292], "ζ = 1/2*": [17, 25, 37, 49, 51, 54, 56, 64, 72, 79, 82, 93, 94, 102, 106, 114, 115, 120, 123, 130, 136, 136, 137, 142, 151, 160, 166, 172, 175, 176, 190, 210, 218, 236, 240, 249, 257, 277, 278], "ζ = 1": [-15, 26, 28, 33, 59, 60, 62, 64, 68, 77, 82, 88, 98, 98, 100, 106, 107, 117, 123, 126, 129, 130, 139, 145, 148, 151, 159, 163, 167, 176, 187, 197, 207, 214, 216, 228, 272, 277, 312]}, "(0, 0, ζ)": {"ζ = 0": [0, 0, 0, 46, 52, 55, 68, 69, 70, 77, 85, 87, 102, 103, 111, 111, 113, 114, 125, 128, 128, 139, 140, 146, 149, 153, 156, 165, 181, 186, 193, 195, 210, 217, 225, 258, 267, 276, 299], "ζ = 1/4*": [21, 28, 46, 48, 54, 58, 60, 69, 69, 75, 84, 86, 92, 106, 109, 111, 114, 117, 122, 123, 129, 135, 137, 143, 145, 153, 167, 168, 178, 184, 191, 191, 203, 211, 253, 255, 266, 275, 290], "ζ = 1/2": [22, 42, 44, 48, 53, 54, 60, 66, 72, 76, 82, 95, 98, 101, 102, 113, 115, 117, 119, 121, 123, 127, 135, 144, 144, 151, 169, 173, 173, 179, 191, 192, 210, 217, 250, 260, 267, 275, 282]}}, "density_of_states": {"bin_width_cm-1": 20, "percent_of_modes": [1, 5, 9, 10, 8, 12, 14, 7, 9, 6, 5, 2, 4, 5, 3, 0], "percent_imaginary": "<0.1"}, "mean_frequency_cm-1": null, "zero_point_energy_meV_per_atom": null, "vibrational_entropy_J_per_K_mol_atoms": null, "isochoric_heat_capacity_J_per_K_mol_atoms": null}, "structure": {"cell": {"a": 15.352, "b": 7.495, "c": 6.617, "beta": 107.14}, "sites": [["Ba", "4i", 0.2556, 0, 0.8189], ["Ti", "2a", 0, 0, 0], ["Ti", "4h", 0, 0.2608, 0.5], ["Se", "4i", 0.0963, 0, 0.3882], ["Se", "4i", 0.3932, 0, 0.539], ["Se", "8j", 0.0934, 0.2412, 0.8905]], "relaxed_in": "r²SCAN+rVV10", "starting_structure": "a calculated one from the Alexandria database"}, "ground_state": {"method": "r²SCAN+rVV10", "program": "our DFT code", "energy_above_hull_meV_per_atom": 106, "magnetic_order": "none"}, "notes_on_the_results": {"notes": ["There are imaginary modes at 2 of the 6 wavevectors that were calculated. The lowest calculated mode is 15i cm⁻¹ at the zone-boundary point q = (1, 0, 0). It has 43% of its kinetic energy on Ti, 32% on Se and 24% on Ba. Ti moves furthest. So the crystal would probably distort at 0 K, unless zero-point motion prevents it. Heat can make such a structure stable, which harmonic phonons can't show.", "The sums over the modes don't count as values, since they need every mode to be real. With every imaginary mode taken as a real one of the same size, the sums over the zone give a mean frequency of 135 cm⁻¹, a zero-point energy of 25.1 meV per atom, and at 298 K an entropy of 40.3 and a heat capacity of 23.9 J/(K·mol of atoms).", "The remaining notes are on the crystal's structure and ground state.", "At its size, the gap in r²SCAN+rVV10 is typically 20 to 40% too narrow, by our tests, and can be under half the real one."]}, "run_times": {"this_property": ["Our DFT code, r²SCAN+rVV10 single point, 106 runs: from 22 s (13 atoms, 192 k-points) to 4.6 min (26 atoms, 96 k-points) on 16 vCPUs, summing to 2.7 h.", "Our DFT code, r²SCAN DFPT permittivity and Born charges with their ground state (13 atoms, 120 k-points, further k-points of its own for the field's response): 4.5 min on 16 vCPUs (Intel Xeon).", "phonopy, phonon spectrum and thermal properties from given force constants (13 atoms): 4 s on 4 vCPUs (AMD EPYC).", "phonopy, phonon density of states from given force constants (13 atoms): 2 s on 4 vCPUs (AMD EPYC).", "phonopy, phonon dispersion from given force constants (13 atoms): 1 s on 4 vCPUs (AMD EPYC).", "Together these used 44 vCPU-hours."]}}